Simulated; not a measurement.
{"formula": "Mn2SnO4", "space_group": "Imma", "property": "lattice thermal conductivity", "of": {"temperature_K": 300}, "method": {"name": "the phonons' Boltzmann equation with three-phonon, four-phonon and isotope scattering but none by spins, and wave-like tunnelling between branches, on forces from r²SCAN+U", "program": "The DFT code, phono3py 4.13 and FourPhonon 1.3, with our own scripts for the force constants", "known_error": "In our test of r²SCAN near 300 K on 44 crystals that are bonded in three dimensions, it lay typically 13% above single crystals' measured values and 50% above polycrystals', and one in ten was off by a factor of 2. None of those was a metal or a magnet, or held hydrogen."}, "notes": ["The conductivity is a mean over directions, for the perfect lattice as it is at 0 K, whether or not that survives to this temperature.", "The force constants were fitted to the forces in 100 randomly displaced supercells, with Born charges found by perturbation theory with PBEsol+U, on the crystal as relaxed in that, with a U of 3.9 eV on Mn.", "The forces are those of the ferrimagnetic state that was calculated, at 0 K. Heat that the spins carry is left out, and so is their scattering of phonons. That scattering would lower the lattice's part, above all where the spins are disordered. In our test at 300 K, MnF₂, MnO and MnTe, and NiO and Fe₂O₃ with a U, came out at 0.7 to 1.4 times their measured conductivities, but Cr₂O₃ at 3.4 times.", "The strongest bonds set the cubic forces' share, which says little of a loosely held atom.", "The carriers' medians are weighted by the heat that each mode carries, and that of the free path needn't be the product of the other two. These medians follow whichever modes still carry the heat, so more scattering can raise them.", "Branches are counted from the lowest at each wavevector.", "The phonons' mesh has 630 wavevectors, and a listed mode's share of the heat is that of all its equivalent wavevectors together. The modes nearest Γ also stand for the longer waves that the mesh misses, so their shares, and those of the lowest frequencies, depend on the mesh.", "Tunnelling between branches is in the conductivity, and is left out of the shares of the heat and of the medians.", "The crystal is taken as perfectly ordered, and any mixing of its elements on one kind of site, as in a solid solution, would usually lower the conductivity, and greatly if their masses differ widely.", "An element's sites are numbered in the order in which the structure lists them.", "The heat capacity and the diffusivity too are the vibrations' alone.", "Wavevectors q are in the reciprocal axes of the conventional cell.", "The values leave out spin–orbit coupling.", "The remaining notes are on the crystal's structure and ground state.", "In our tests on oxides of divalent Mn or Ni, the gap in r²SCAN with a U was mostly too narrow, by up to 1.8 eV.", "r²SCAN+U can choose the wrong magnetic order, or give one to a crystal that really has none."], "structure": {"cell": {"a": 6.212, "b": 6.318, "c": 8.986}, "sites": [["Mn", "4c", 0.25, 0.25, 0.25], ["Mn", "4e", 0, 0.25, 0.6401], ["Sn", "4a", 0, 0, 0], ["O", "8h", 0, 0.0138, 0.2268], ["O", "8i", 0.2257, 0.25, 0.0011]], "relaxed_in": "r²SCAN+U (U = 1.7 eV on Mn)", "starting_structure": "a calculated one from the Alexandria database"}, "values": {"conductivity_W_per_m_K": 14, "conductivity_by_axis_W_per_m_K": {"a": 13, "b": 16, "c": 12}, "isotopically_pure_conductivity_W_per_m_K": 14, "conductivity_in_100_nm_grains_W_per_m_K": 6.7, "conductivity_by_axis_within_one_100_nm_grain_W_per_m_K": {"a": 6.1, "b": 8.2, "c": 5.7}, "frequency_below_which_heat_is_carried_in_100_nm_grains_cm-1": {"50%": 80, "90%": 219}, "percent_of_heat_by_the_lowest_three_branches_in_100_nm_grains": 67, "lattice_thermal_diffusivity_mm2_per_s": 5.2, "isochoric_heat_capacity_MJ_per_m3_K": 2.63, "heat_carriers": {"median_free_path_nm": 110, "median_speed_km_per_s": 3.2, "median_lifetime_ps": 32, "percent_of_heat_capacity_that_carries_half_the_heat": 0.55}, "frequency_below_which_heat_is_carried_cm-1": {"50%": 58, "90%": 142}, "percent_of_heat_by_frequency_cm-1": {"0 to 25": 8, "25 to 50": 30, "50 to 75": 28, "75 to 100": 16, "100 to 125": 6, "125 to 150": 3, "150 to 175": 2, "175 to 200": 2, "200 to 225": 1, "over 225": 5}, "percent_of_heat_by_branch": {"1": 25, "2": 35, "3": 22, "4": 2, "5": 2, "6": 3, "7 to 42": 10}, "modes_that_carry_the_most_heat": [{"branch": 3, "at": "q = (1/9, 0, 0)", "equivalent_wavevectors": 2, "frequency_cm-1": 35, "speed_km_per_s": 5.8, "lifetime_ps": 120, "percent_of_heat": 3.5}, {"branch": 3, "at": "q = (0, 1/7, 0)", "equivalent_wavevectors": 2, "frequency_cm-1": 51, "speed_km_per_s": 6.7, "lifetime_ps": 64, "percent_of_heat": 3.2}, {"branch": 2, "at": "q = (1/9, 1/7, 1/5)", "equivalent_wavevectors": 8, "frequency_cm-1": 43, "speed_km_per_s": 3.5, "lifetime_ps": 75, "percent_of_heat": 2.9}, {"branch": 1, "at": "q = (1/9, 1/7, 0)", "equivalent_wavevectors": 4, "frequency_cm-1": 33, "speed_km_per_s": 3.5, "lifetime_ps": 120, "percent_of_heat": 2.8}, {"branch": 3, "at": "q = (0, 1/7, 1/5)", "equivalent_wavevectors": 4, "frequency_cm-1": 70, "speed_km_per_s": 6.4, "lifetime_ps": 34, "percent_of_heat": 2.6}, {"branch": 2, "at": "q = (0, 1/7, 0)", "equivalent_wavevectors": 2, "frequency_cm-1": 27, "speed_km_per_s": 3.6, "lifetime_ps": 160, "percent_of_heat": 2.4}, {"branch": 3, "at": "q = (1/9, 1/7, 0)", "equivalent_wavevectors": 4, "frequency_cm-1": 58, "speed_km_per_s": 6.2, "lifetime_ps": 35, "percent_of_heat": 2.4}, {"branch": 2, "at": "q = (1/9, 0, 0)", "equivalent_wavevectors": 2, "frequency_cm-1": 19, "speed_km_per_s": 3.2, "lifetime_ps": 260, "percent_of_heat": 2.3}], "heat_capacity_weighted_anharmonic_linewidth_percent_of_frequency": 1.7, "cubic_forces_at_classical_thermal_displacements_percent_of_harmonic": 18, "four_phonon_percent_of_heat_carrying_phonons_scattering": 5, "tunnelling_percent_of_conductivity": 3}, "ground_state": {"method": "r²SCAN+U", "program": "dft", "energy_above_hull_meV_per_atom": 0, "magnetic_order": "ferrimagnetic"}, "notes_on_the_results": {"notes": ["The conductivity would be 5% higher without four-phonon scattering, and unchanged in the relaxation-time approximation.", "Our own correction for the longest sound waves, which phono3py's mesh samples poorly, gives 16% of the conductivity.", "The grains' walls are taken to scatter every phonon. The conductivity in grains includes 0.39 W/(m K) of tunnelling, which was calculated again with the walls' scattering added to the modes' widths. The values by axis within one grain include tunnelling.", "By the fitted force constants, the lowest optical mode at Γ is 88 cm⁻¹, with 79% of its kinetic energy on Mn (78% on Mn1) and 15% on Sn; and the lowest mode of the waves that double the cell, at q = (1/2, 0, 1/2), is 64 cm⁻¹, with 53% of its kinetic energy on Sn, 28% on Mn (14% on Mn2 and 14% on Mn1) and 19% on O. A mode can be low because its atoms are heavy, so these shares needn't show which atom is held most loosely.", "A separate calculation of its harmonic spectrum, by frozen waves, found no imaginary mode at its own wavevectors."]}, "run_times": {"this_property": ["Drawing of randomly displaced supercells: 3 s on 4 vCPUs (AMD EPYC).", "r²SCAN+U single point, 104 runs (spin-polarised): from 31 s (42 atoms, 36 k-points) to 3.1 min (70 atoms, 4×4×4 k-mesh) on 16 vCPUs, summing to 2.0 h.", "PBEsol+U single point, 5 runs (14 atoms, spin-polarised): from 7 s (3×3×3 k-mesh, light settings) to 24 s (6×6×6 k-mesh) on 4 vCPUs (AMD EPYC), summing to 65 s.", "PBEsol+U search for the lowest filling of the orbitals, 2 runs (14 atoms, 16 k-points, spin-polarised, light settings): 5 to 6 s each on 4 vCPUs (AMD EPYC).", "PBEsol+U relaxation (14 atoms, 5×5×5 k-mesh, spin-polarised, 5 steps): 12 s on 16 vCPUs (AMD EPYC).", "PBEsol+U single point with band energies (14 atoms, 6×6×6 k-mesh, bands at 153 k-points, spin-polarised): 17 s on 16 vCPUs (AMD EPYC).", "PBEsol+U single point with band energies (14 atoms, 6×6×6 k-mesh, bands at 4 k-points, spin-polarised): 17 s on 4 vCPUs (AMD EPYC).", "PBEsol+U DFPT permittivity and Born charges with their ground state (14 atoms, 6×6×6 k-mesh, further k-points of its own for the field's response, spin-polarised): 4.8 min on 16 vCPUs (Intel Xeon).", "phono3py and FourPhonon, phonon Boltzmann transport with three-phonon scattering and randomly sampled four-phonon processes, after a fit of force constants to given forces (14 atoms, 630 three-phonon q-points): 4.5 min on 16 vCPUs (AMD EPYC).", "Together these used 34 vCPU-hours."]}}